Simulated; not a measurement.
{"formula": "KGeH2", "space_group": "P1", "property": "orbital make-up of the electronic states", "method": {"name": "r²SCAN, with Löwdin's projections of the states", "program": "our DFT code", "known_error": "In our tests on 61 crystals, our DFT code and VASP agreed within 0.05 eV on a centre and 1 point on a share nine times in ten, but another choice of orbitals often changes a share by 10 to 60% of itself, and typically moves a centre by 0.1 eV, or by 0.3 for an early metal's d and 0.7 for a metal's p."}, "notes": ["Our DFT code projects the states on free atoms' orbitals, made orthogonal by Löwdin's method, and our own script averages over energy, so counts and shares are approximate.", "A shell's centre is the mean energy of the middle 80% of its filled states, over all its element's atoms, and its marks are the means around their 10% and 90% points. Its count includes its share of the bonds, so a formally empty shell has one too.", "Energies are from the valence-band top, and states are counted down to −12 eV, or −17 for K 3p, Ge 4s and Ge 4p. A shell may have gaps between its marks, so its centre is a mean and needn't be a level. Weight in a distant band can pull a mark far out, and the centre too.", "The shares of the highest filled and the lowest empty state are means over any states that are degenerate with them. Those within 0.3 eV can differ, since a flatter band nearby can outweigh that state.", "The remaining notes are on the crystal's structure and ground state.", "The gap in r²SCAN is typically 20 to 30% too narrow, by our tests."], "caution": "Some of these results are doubtful; see the notes after them.", "structure": {"cell": {"a": 4.814, "b": 5.217, "c": 6.727, "alpha": 99.18, "beta": 108.88, "gamma": 90.72}, "sites": [["K", "1a", 0, 0, 0], ["K", "1a", 0.246, 0.456, 0.5258], ["Ge", "1a", 0.5541, 0.5775, 0.0884], ["Ge", "1a", 0.7266, 0.9152, 0.434], ["H", "1a", 0.3992, 0.9508, 0.4392], ["H", "1a", 0.5045, 0.3253, 0.1815], ["H", "1a", 0.7791, 0.7125, 0.599], ["H", "1a", 0.8828, 0.5083, 0.1014]], "relaxed_in": "r²SCAN", "starting_structure": "a calculated one from the Alexandria database"}, "values": {"filled_shells": {"K 3p": {"electrons_per_atom": 6.0, "centre_eV": -14.21, "lower_mark_eV": -14.4, "upper_mark_eV": -14.0}, "Ge 4s": {"electrons_per_atom": 1.5, "centre_eV": -7.3, "lower_mark_eV": -9.6, "upper_mark_eV": -1.1}, "Ge 4p": {"electrons_per_atom": 2.9, "centre_eV": -2.06, "lower_mark_eV": -5.0, "upper_mark_eV": -0.3}, "H 1s": {"electrons_per_atom": 1.1, "centre_eV": -4.48, "lower_mark_eV": -8.9, "upper_mark_eV": -1.7}}, "shares_within_0.3_eV_of_the_valence_band_top_percent": {"Ge 4p": 83, "Ge 4s": 8, "H 1s": 2, "the rest": 6}, "shares_within_0.3_eV_of_the_conduction_band_bottom_percent": {"Ge 4p": 36, "Ge 4s": 16, "H 1s": 6, "the rest": 42}, "shares_of_the_highest_filled_state_percent": {"Ge 4p": 82, "Ge 4s": 10, "H 1s": 4, "the rest": 5}, "shares_of_the_lowest_empty_state_percent": {"Ge 4p": 29, "Ge 4s": 22, "H 1s": 2, "the rest": 46}}, "ground_state": {"method": "r²SCAN", "program": "our DFT code", "energy_above_hull_meV_per_atom": 13, "magnetic_order": "none"}, "notes_on_the_results": {"notes": ["The highest energy at which K 3p holds most of the states is −13.94 eV, and the next band begins 4.10 eV above that.", "The rest of the states lies in shells that aren't named, such as most elements' outer s, or in no orbital, as between the atoms. At the conduction-band bottom it is so large that the named shells are a poor description. Most metals' empty p shells aren't projected on, so their neighbours' counts and shares take in part of that weight."]}, "run_times": {"this_property": ["Our DFT code, r²SCAN single point with density of states (8 atoms, 120 k-points, 1,188-point k-mesh for the density of states): 49 s on 16 vCPUs (Intel Xeon)."]}}